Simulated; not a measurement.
{"formula": "NH4Cu(HSeO3)2Cl", "space_group": "Pnma", "property": "effective masses", "method": {"name": "r²SCAN without spin–orbit coupling or phonons, as the bare bands' conductivity masses, averaged over each edge's carriers at 300 K", "program": "The DFT code and BoltzTraP2 26.3.1"}, "notes": ["A carrier's mass is the harmonic mean over directions.", "The distance to the next band is the least at one k-point, among the states within 0.1 eV of the edge.", "The moments are held in their order, which a real crystal may have lost at 300 K. Another order, even of nearly the same energy, can halve or double a heavy mass.", "Values are capped at 50 mₑ. A heavier mass is only rough, and the interpolation's noise can make it far too light.", "Coordinates of k are in the reciprocal axes of the conventional cell.", "The remaining notes are on the crystal's structure and ground state.", "r²SCAN binds monovalent Cu in oxides too weakly against divalent Cu and the metal, by about 0.1 eV for each Cu atom in our test against measurement. So it makes Cu₂O unstable against CuO and Cu, though the real one is stable.", "r²SCAN can choose the wrong magnetic order, or give one to a crystal that really has none."], "caution": "Some of these results are doubtful; see the notes after them.", "values": {"electron_mass_mₑ": 21, "electron_masses_by_direction_mₑ": {"along a": 7.4, "along c": "over 50", "along b": "over 50"}, "electron_density_of_states_mass_mₑ": 17, "effective_density_of_conduction_states_at_300_K_per_cm3": 1.8e+21, "conduction_bottom_at": "zone-boundary point k = (0.5, 0.5, 0)", "distance_to_the_next_conduction_band_of_its_spin_eV": 0.0, "hole_mass_mₑ": 3.0, "hole_masses_by_direction_mₑ": {"along b": 1.2, "along a": 11, "along c": 16}, "hole_density_of_states_mass_mₑ": 6.9, "effective_density_of_valence_states_at_300_K_per_cm3": 4.6e+20, "valence_top_at": "zone-boundary point k = (0.5, 0, 0.5)", "distance_to_the_next_valence_band_of_its_spin_eV": 0.0}, "structure": {"cell": {"a": 8.937, "b": 12.142, "c": 7.26}, "sites": [["N", "4c", 0.1751, 0.25, 0.3496], ["H", "4c", 0.08, 0.25, 0.4282], ["H", "4c", 0.1423, 0.25, 0.2126], ["H", "8d", 0.0547, 0.5755, 0.6082], ["H", "8d", 0.2365, 0.1804, 0.3768], ["Cu", "4a", 0, 0, 0], ["Se", "8d", 0.1922, 0.5765, 0.3406], ["Cl", "4c", 0.0235, 0.25, 0.9508], ["O", "8d", 0.0446, 0.501, 0.2616], ["O", "8d", 0.1087, 0.6341, 0.5362], ["O", "8d", 0.2089, 0.5273, 0.9403]], "relaxed_in": "r²SCAN", "starting_structure": "a calculated one from the Materials Project"}, "ground_state": {"method": "r²SCAN", "program": "dft", "energy_above_hull_meV_per_atom": 45, "magnetic_order": "antiferromagnetic"}, "notes_on_the_results": {"notes": ["Electrons, whose edge lies at the zone-boundary point k = (0.5, 0.5, 0): 7.43 mₑ along a, 170 along c and 1400 along b, with a harmonic mean of 21.3. Their density-of-states mass, with all bands and valleys, is 17.0 mₑ. Two bands of one spin meet at the edge, to within 5 meV.", "Two bands of one spin meet at the valence top, to within 5 meV.", "HSE06 puts the conduction bottom at zone-boundary point k = (0.5, 0, 0), so the electrons' masses may differ from these.", "The gap of these bands, 1.78 eV, is well under HSE06's, 4.02, but HSE06 can overstate the gaps of such compounds, so either may be the nearer.", "The remaining notes are on the crystal's structure and ground state.", "Without a U, the gap in r²SCAN of a compound with moments on an open d shell can be several times too narrow."], "on_the_method": {"known_error": "We have no test on magnets or on bands as narrow as its electrons', whose masses depend strongly on the functional, and whose real carriers often hop as small polarons."}}, "run_times": {"this_property": ["r²SCAN single point with band energies, 8 runs (68 atoms, 48 k-points, spin-polarised): from 45 s (bands at 1 k-point) to 8.0 min (bands at 160 k-points) on 16 vCPUs, summing to 27 min.", "BoltzTraP2, band interpolation and Boltzmann transport (68 atoms, 12 bands, 434 irreducible k-points): 4 s on 4 vCPUs (AMD EPYC).", "Together these used 7.3 vCPU-hours."]}}